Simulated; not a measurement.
{"material": "amorphous SiO₂/largely crystalline HfO₂ with an oxide layer of Gd, at 10.9×10¹⁴ cations/cm²", "family": "thinner and thicker dipole layers between amorphous silica and largely crystalline hafnia", "design": {"dopant": "Gd", "codopant": null, "share": 50, "cations": 12}, "added_cations_1e14_per_cm2": {"Gd": 10.88}, "method": "Learned potentials made this structure. NEP89 quenched the two films, and PET-MAD relaxed them, and then, with every mass set to 25 u, melted the middle of the stack at 5000 K, held it at 3200 K for 4.5 ps, cooled it to 1400 K in 9 ps and then to 100 K, and relaxed it. r²SCAN in VASP at 420 eV (PAW, Γ point, dipole correction) then relaxed it for up to 12 steps, towards 0.12 eV/Å. Atoms tagged 0 stayed where the potentials put them, and those tagged 2 moved as one body. A threshold shift is the vacuum step of a blank, which is the same stack with a layer of HfO₂, less this stack's. The learned potential is poor for open 4f shells, so it melted Y in place of Gd, and only the DFT relaxation tells the two apart. There Gd is trivalent, with its 4f electrons held in the core, so their levels are left out of the gap. Our DFT code has no PAW file of Eu, Gd or Yb with 4f in the core, so VASP calculated these cells. The undoped ones are our DFT code's. The blank's layer has as many cations as this one. What HSE06 adds to the blank is taken from a blank with eight. No cell was tested for whether bonds still join the silica to the hafnia.", "check_against_measurements": "At this dose the method failed its check. With La, Al and Y, mean shifts from the blank were 0.37 V off, where predicting no shift gives 0.29, though the three came out in the measured order. From the stack with no layer, which wasn't the check's zero, they were 0.20 V off. The measured values were interpolated or scaled from other doses, and the other elements and quantities are unchecked at this one. Measured with Gd alone, in other stacks: about −0.35 V from a cap of unknown dose, though +0.11 V without the gate's silicon overlayer (Caraveo-Frescas et al., Applied Physics Letters, 2012).", "limits": "There is no silicon channel, gate metal or fixed charge, and the layer was put at the interface by hand. The potentials have no explicit long-range electrostatics. PET-MAD's energies favour large dipoles more than r²SCAN's do, so it probably exaggerates differences between layers. The slab's free faces can set its gap. The melt's height is fixed by an assumed volume for each oxide, which the added thickness mostly repeats.", "note": "This is one small glass. Its step scatters from glass to glass by 0.6 to 1.2 V, depending on the layer, so only the mean of many is a prediction. A state's shares are of its weight inside VASP's PAW spheres, and another division would give other shares.", "zero_of_the_shifts": "The blank only adds HfO₂ to HfO₂, which should shift nothing, yet its vacuum step lies 0.41 ± 0.05 V from that of the stack with no layer, for an unknown cause. So the zero of these shifts is unsure by about that much, and those from the blank were mostly more negative than the measured ones.", "threshold_shift_of_all_cells_V": {"mean": -0.701, "standard_error": 0.078, "cells": 128, "mean_from_the_stack_with_no_layer": -0.291}, "r2SCAN": {"vacuum_step_hafnia_less_silica_eV": -1.648, "slab_gap_eV": 4.115, "highest_filled_state_shares": {"Si": 0.0, "O": 0.88, "Hf": 0.0, "Gd": 0.12}, "lowest_empty_state_shares": {"Si": 0.0, "O": 0.16, "Hf": 0.81, "Gd": 0.03}, "threshold_shift_V": 0.034, "largest_force_left_eV_per_angstrom": 0.167, "dopants": {"Gd": {"effective_coordination_number": 5.19, "oxygen_bond_angstrom": 2.294, "share_of_its_oxygens_on_Si": 0.61, "share_of_its_oxygens_on_Hf": 0.31}}, "Si_O_Si_bridges": 37, "oxygens_on_one_Si": 22, "O_O_bonds": 0}, "structure_from_the_learned_potentials": {"cell_angstrom": [10.5, 10.5, 30.0], "elements": "Si O Si O O Si Si O Si O O O O Si O Si O O O O Si O Si O O Si Si Si O O O O Si O O Si O O O Si O O O Si O Si O O O O O O O Si Si O O O O O O O Si Si Si O Si O O Si O O Hf Hf Hf Hf Hf O O O Hf Hf O Hf Hf O O O O O O Hf O O O O O O Hf Hf O Hf O O O O O O Hf O O O Hf O Hf O Hf Hf O O O O O Hf O Hf O O O O O Hf Hf O Hf Hf O O O O O O O O O Gd Gd O O Gd O Gd Gd O O O O Gd O O O Gd Gd Gd O O Gd Gd O O O Gd O O", "tags": "111100101001000000000101111000010101001010100010101100110001111111110011222122222111221121121212111112121112121222121121221212121221122121112122111111111111111111111111111111", "positions_angstrom": [[7.952, 5.224, 8.502], [9.937, 8.193, 14.085], [1.243, 1.401, 11.393], [4.189, 3.2, 12.128], [0.617, 8.298, 5.522], [5.634, 7.336, 8.203], [0.948, 7.586, 13.969], [6.863, 6.361, 8.653], [7.225, 0.994, 11.65], [8.092, 10.269, 7.599], [0.619, 5.64, 5.658], [2.82, 1.063, 11.712], [3.835, 1.949, 5.032], [0.667, 4.243, 6.488], [4.625, 6.351, 7.377], [8.202, 0.136, 6.004], [4.425, 3.103, 7.274], [7.179, 9.641, 5.192], [0.771, 4.534, 8.087], [8.822, 2.155, 8.233], [4.677, 1.736, 8.112], [8.35, 4.562, 9.889], [8.435, 2.931, 6.866], [2.881, 9.551, 9.394], [3.734, 6.168, 19.316], [1.175, 7.37, 10.787], [4.141, 1.858, 11.208], [1.352, 7.004, 6.118], [7.817, 1.752, 5.881], [5.42, 7.312, 5.031], [9.778, 3.491, 6.166], [0.563, 8.728, 10.139], [3.579, 0.453, 5.675], [9.548, 2.022, 15.01], [2.006, 3.444, 6.056], [3.726, 8.471, 10.321], [9.753, 10.49, 5.524], [1.272, 7.04, 7.752], [2.724, 7.166, 10.384], [5.799, 8.831, 5.597], [6.469, 8.364, 14.583], [2.869, 7.014, 5.57], [1.003, 3.027, 11.51], [7.788, 0.97, 8.647], [6.238, 1.427, 8.436], [0.658, 9.84, 6.02], [9.25, 6.09, 7.946], [2.009, 0.063, 5.465], [5.55, 1.084, 11.662], [0.725, 9.852, 7.629], [7.893, 0.583, 10.22], [7.644, 0.075, 12.891], [3.978, 0.544, 7.253], [3.627, 3.347, 5.878], [9.605, 9.246, 17.155], [0.958, 0.826, 9.858], [5.976, 8.555, 7.19], [4.214, 4.76, 5.279], [7.401, 4.099, 7.389], [7.006, 7.846, 17.406], [1.131, 7.156, 12.384], [4.049, 1.977, 9.597], [5.006, 5.144, 14.789], [0.253, 6.0, 8.516], [10.259, 3.51, 14.789], [5.043, 8.003, 9.523], [1.287, 9.88, 9.19], [2.074, 8.692, 14.45], [4.566, 9.791, 5.114], [4.319, 6.324, 5.774], [0.264, 0.658, 12.42], [0.335, 6.125, 10.137], [6.805, 4.394, 23.437], [9.393, 2.641, 24.536], [4.142, 9.643, 24.529], [2.541, 4.38, 19.536], [9.395, 9.64, 24.534], [8.246, 0.894, 24.961], [5.396, 6.142, 22.953], [2.674, 6.143, 23.148], [1.559, 4.394, 23.44], [5.091, 6.142, 20.894], [9.249, 0.807, 20.718], [10.412, 2.632, 20.821], [9.392, 6.139, 24.535], [5.436, 4.396, 24.912], [9.227, 7.958, 20.893], [1.255, 4.313, 21.226], [0.186, 7.896, 24.902], [3.987, 7.901, 21.122], [1.364, 3.238, 14.629], [1.559, 7.894, 23.432], [3.79, 9.505, 19.187], [8.244, 4.394, 24.964], [3.988, 0.879, 20.948], [0.185, 4.389, 24.91], [1.145, 2.509, 19.213], [1.26, 0.904, 21.263], [2.505, 7.881, 19.649], [2.565, 0.876, 19.466], [1.291, 9.638, 19.318], [6.808, 7.889, 23.434], [2.462, 4.38, 17.51], [2.672, 2.646, 23.152], [6.489, 0.934, 21.286], [2.488, 7.594, 17.56], [9.218, 4.394, 21.154], [0.147, 2.636, 22.954], [5.096, 2.637, 20.848], [7.926, 6.14, 23.142], [6.532, 7.881, 21.173], [5.393, 2.652, 22.953], [6.809, 0.894, 23.434], [2.672, 9.644, 23.141], [10.409, 9.623, 20.791], [5.435, 0.895, 24.901], [7.648, 1.016, 19.457], [5.146, 9.637, 20.81], [8.246, 7.886, 24.961], [8.886, 6.069, 19.241], [7.921, 2.645, 23.147], [2.995, 7.897, 24.959], [9.117, 9.357, 18.735], [4.142, 2.645, 24.538], [1.231, 7.867, 21.283], [1.556, 0.893, 23.434], [1.141, 6.085, 19.32], [2.995, 0.892, 24.96], [3.995, 4.375, 21.06], [0.144, 9.645, 22.948], [5.436, 7.894, 24.905], [7.696, 7.814, 19.385], [7.762, 4.424, 19.742], [2.995, 4.397, 24.969], [4.144, 6.144, 24.538], [10.302, 6.155, 20.833], [5.395, 9.639, 22.946], [6.541, 9.748, 19.299], [4.447, 8.992, 16.159], [6.521, 4.425, 21.332], [0.151, 6.139, 22.955], [6.353, 6.067, 19.285], [0.186, 0.889, 24.908], [7.918, 9.641, 23.152], [5.458, 1.508, 15.561], [2.426, 4.381, 13.243], [4.857, 7.146, 17.502], [0.21, 10.392, 16.798], [10.049, 4.164, 16.318], [9.912, 2.039, 17.249], [6.478, 2.738, 19.355], [2.356, 9.496, 16.57], [9.368, 3.741, 11.531], [6.432, 4.707, 14.181], [7.634, 2.512, 12.095], [9.017, 2.841, 19.185], [1.247, 6.189, 14.749], [4.397, 8.336, 13.84], [2.758, 0.996, 17.4], [4.109, 6.174, 13.904], [4.117, 8.889, 11.805], [5.868, 2.656, 13.69], [8.124, 7.366, 15.332], [6.384, 10.112, 16.314], [7.933, 1.057, 17.503], [3.779, 2.686, 19.166], [0.961, 5.907, 16.935], [9.513, 10.483, 13.956], [8.506, 9.508, 15.934], [9.688, 4.388, 13.564], [4.064, 3.767, 14.72], [3.829, 2.764, 16.76], [5.14, 5.443, 16.365], [10.032, 7.698, 16.878]]}, "structure_after_r2SCAN": {"cell_angstrom": [10.5, 10.5, 30.0], "elements": "Si O Si O O Si Si O Si O O O O Si O Si O O O O Si O Si O O Si Si Si O O O O Si O O Si O O O Si O O O Si O Si O O O O O O O Si Si O O O O O O O Si Si Si O Si O O Si O O Hf Hf Hf Hf Hf O O O Hf Hf O Hf Hf O O O O O O Hf O O O O O O Hf Hf O Hf O O O O O O Hf O O O Hf O Hf O Hf Hf O O O O O Hf O Hf O O O O O Hf Hf O Hf Hf O O O O O O O O O Gd Gd O O Gd O Gd Gd O O O O Gd O O O Gd Gd Gd O O Gd Gd O O O Gd O O", "tags": "111100101001000000000101111000010101001010100010101100110001111111110011222122222111221121121212111112121112121222121121221212121221122121112122111111111111111111111111111111", "positions_angstrom": [[7.951, 5.225, 8.49], [9.432, 7.998, 13.774], [1.261, 1.538, 11.25], [4.12, 3.277, 11.972], [0.617, 8.298, 5.522], [5.634, 7.336, 8.203], [0.503, 7.616, 13.815], [6.863, 6.361, 8.653], [7.148, 0.997, 11.682], [8.092, 10.269, 7.599], [0.619, 5.64, 5.658], [2.754, 1.091, 11.757], [3.835, 1.949, 5.032], [0.667, 4.243, 6.488], [4.625, 6.351, 7.377], [8.202, 0.136, 6.004], [4.425, 3.103, 7.274], [7.179, 9.641, 5.192], [0.771, 4.534, 8.087], [8.822, 2.155, 8.233], [4.677, 1.736, 8.112], [8.373, 4.541, 9.86], [8.435, 2.931, 6.866], [2.88, 9.525, 9.215], [3.149, 6.339, 19.122], [1.126, 7.428, 10.725], [4.088, 1.861, 11.182], [1.352, 7.004, 6.118], [7.817, 1.752, 5.881], [5.42, 7.312, 5.031], [9.778, 3.491, 6.166], [0.57, 8.839, 10.149], [3.579, 0.453, 5.675], [9.567, 1.983, 14.793], [2.006, 3.444, 6.056], [3.689, 8.511, 10.213], [9.753, 10.49, 5.524], [1.272, 7.04, 7.752], [2.686, 7.214, 10.375], [5.799, 8.831, 5.597], [5.877, 8.557, 14.305], [2.869, 7.014, 5.57], [1.204, 3.176, 11.241], [7.788, 0.97, 8.647], [6.238, 1.427, 8.436], [0.658, 9.84, 6.02], [9.236, 6.08, 7.896], [2.009, 0.063, 5.465], [5.49, 1.124, 11.663], [0.725, 9.852, 7.629], [7.882, 0.682, 10.24], [7.622, -0.01, 12.814], [3.978, 0.544, 7.253], [3.627, 3.347, 5.878], [9.007, 9.255, 16.86], [1.043, 0.902, 9.745], [5.976, 8.555, 7.19], [4.214, 4.76, 5.279], [7.401, 4.099, 7.389], [6.508, 8.035, 17.161], [1.018, 7.194, 12.312], [3.997, 1.913, 9.574], [4.665, 5.517, 14.484], [0.233, 6.002, 8.483], [10.311, 3.433, 14.634], [5.037, 7.983, 9.525], [1.31, 9.924, 9.138], [1.318, 9.01, 14.24], [4.566, 9.791, 5.114], [4.319, 6.324, 5.774], [-0.002, 1.098, 12.16], [0.291, 6.196, 10.085], [6.171, 4.553, 23.164], [8.758, 2.8, 24.263], [3.508, 9.802, 24.256], [1.997, 4.538, 19.34], [8.76, 9.8, 24.26], [7.612, 1.054, 24.688], [4.762, 6.301, 22.68], [2.04, 6.302, 22.876], [0.924, 4.553, 23.167], [4.52, 6.312, 20.636], [8.668, 0.947, 20.386], [9.796, 2.805, 20.57], [8.758, 6.299, 24.262], [4.802, 4.556, 24.639], [8.635, 8.113, 20.651], [0.649, 4.461, 20.988], [-0.448, 8.055, 24.629], [3.411, 8.088, 20.866], [1.449, 3.221, 14.676], [0.925, 8.053, 23.159], [3.207, 9.696, 18.929], [7.61, 4.553, 24.691], [3.408, 1.023, 20.738], [-0.449, 4.548, 24.637], [0.538, 2.683, 18.992], [0.65, 1.077, 21.015], [1.919, 8.047, 19.444], [1.975, 1.062, 19.279], [0.717, 9.809, 19.094], [6.174, 8.048, 23.161], [2.003, 4.57, 17.34], [2.037, 2.805, 22.879], [5.905, 1.109, 21.019], [1.911, 7.78, 17.389], [8.615, 4.554, 20.905], [-0.487, 2.795, 22.681], [4.511, 2.788, 20.587], [7.292, 6.299, 22.869], [5.939, 8.046, 20.919], [4.759, 2.811, 22.68], [6.175, 1.053, 23.161], [2.037, 9.804, 22.868], [9.808, 9.767, 20.52], [4.801, 1.054, 24.628], [7.056, 1.209, 19.168], [4.572, 9.811, 20.544], [7.611, 8.046, 24.688], [8.318, 6.215, 19.004], [7.287, 2.805, 22.874], [2.361, 8.057, 24.686], [8.592, 9.402, 18.456], [3.508, 2.804, 24.266], [0.62, 8.036, 21.04], [0.922, 1.053, 23.162], [0.584, 6.247, 19.131], [2.361, 1.051, 24.687], [3.428, 4.539, 20.828], [-0.49, 9.804, 22.675], [4.802, 8.053, 24.632], [7.141, 7.972, 19.124], [7.176, 4.586, 19.493], [2.361, 4.556, 24.696], [3.51, 6.303, 24.265], [9.701, 6.311, 20.583], [4.76, 9.799, 22.673], [5.982, 9.915, 19.051], [3.911, 9.248, 15.944], [5.929, 4.582, 21.067], [-0.483, 6.298, 22.682], [5.788, 6.244, 19.038], [-0.449, 1.048, 24.635], [7.284, 9.8, 22.879], [5.045, 1.707, 15.221], [2.164, 4.53, 12.951], [4.312, 7.465, 17.355], [-0.356, 10.372, 16.505], [9.82, 4.136, 16.047], [9.553, 2.059, 17.094], [5.884, 2.906, 19.079], [1.817, 9.704, 16.426], [9.404, 3.421, 11.333], [6.221, 5.232, 14.101], [7.554, 2.514, 12.166], [8.422, 3.012, 18.94], [1.018, 6.348, 14.672], [3.819, 8.553, 13.649], [1.998, 1.248, 17.208], [3.757, 6.367, 13.437], [4.001, 9.126, 11.628], [5.715, 2.976, 13.566], [7.485, 7.388, 14.961], [5.937, 10.292, 15.947], [7.478, 1.157, 17.252], [3.162, 2.814, 19.001], [0.416, 6.051, 16.774], [9.521, 10.41, 13.817], [8.018, 9.568, 15.578], [10.072, 4.256, 13.261], [3.884, 4.071, 14.432], [3.11, 2.964, 16.305], [4.578, 5.946, 16.014], [9.39, 7.699, 16.588]]}, "run_times": ["melt and quench of 2 cells with the learned potential PET-MAD, 64 runs (174 atoms): 2,160 to 6,438 s each on 4 vCPUs (AMD EPYC, Intel Xeon).", "r²SCAN relaxation in VASP, 128 runs (174 atoms): 1,332 to 7,507 s each on 16 vCPUs (AMD EPYC, Intel Xeon).", "HSE06 single point in VASP, 4 runs (174 atoms): 1,498 to 1,744 s each on 16 vCPUs (AMD EPYC)."]}